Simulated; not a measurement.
{"formula": "MgV2O4", "space_group": "I4_1/a", "property": "core-level shift in X-ray photoemission", "of": {"line": "Mg 2p", "reference": "magnesium, in space group 194"}, "method": {"name": "r²SCAN without a U or spin–orbit coupling, with a core electron taken out of one atom in a supercell of 56 atoms, and the valence electrons relaxed (ΔSCF). Our own script subtracts the reference crystal's result", "program": "VASP 6.6.1, with our DFT code and pydefect 0.10.1 for a charged supercell's images", "known_error": "Our only tests on magnets were ten lines of Fe, Co, Ni, NiO, Co₃Sn₂S₂, CuBi₂O₄ and VN (to which r²SCAN gives moments), of which divalent Cu's lay 1.5 eV below the measured one, and the others from 0.7 below to 0.4 above, while in ionic oxides without moments most lines were about 1 eV too high."}, "notes": ["The hole leaves the supercell charged. The screening part includes a correction of +0.47 eV for its periodic images, with the electrons' permittivity of 5.1 to 5.7 that our DFT code gives in PBEsol+U.", "Where Mg is bonded to oxygen or fluorine, as here, its line is less sure than usual. In our tests on oxides, a second code's shifts differed from VASP's by 0.3 to 0.5 eV.", "Counted from the valence band's top, as the known error's measurements of such crystals are too, a shift tells as much of that top as of the atom's charge. Counted from the Fermi level, as most spectra are, the line would lie higher by up to that top's real distance from the conduction band. The top is r²SCAN's, whose error differs between kinds of state, so a small shift between two crystals with unlike tops may be the functional's.", "A positive shift is a higher binding energy than the reference's. The initial-state part is from the level's depth in the ground state, and the screening part is positive where the hole is screened less well than in the reference. Satellites, vibrations and surfaces are left out.", "The level's depth is from the crystal's own cell, and the screening part from two runs of the supercell with the same settings, with the hole and without. There the hole's atom is a species of its own, and the others may have softer PAW files.", "The reference was calculated at its measured structure.", "The remaining notes are on the crystal's structure and ground state.", "In our tests on oxides, the gap in r²SCAN with a U missed measured ones by 0.5 eV on average, and was about as often too wide as too narrow.", "r²SCAN+U can choose the wrong magnetic order, or give one to a crystal that really has none.", "With a U, an order of the d orbitals can distort a crystal far more than it really does."], "values": {"binding_energy_from_the_valence_band_top_eV": 49.96, "binding_energy_shift_eV": 0.46, "initial_state_part_eV": -1.45, "screening_part_eV": 1.9, "counted_from": "the valence band's top", "reference_counted_from": "the Fermi level"}, "structure": {"origin_choice": 2, "cell": {"a": 5.991, "c": 8.342}, "sites": [["Mg", "4a", 0, 0.25, 0.125], ["V", "8d", 0, 0, 0.5], ["O", "16f", 0.0083, 0.0189, 0.7396]], "relaxed_in": "r²SCAN+U (U = 1 eV on V)", "starting_structure": "a measured one from the Crystallography Open Database"}, "ground_state": {"method": "r²SCAN+U", "program": "our DFT code", "energy_above_hull_meV_per_atom": 0, "magnetic_order": "antiferromagnetic"}, "notes_on_the_results": {"notes": ["The spins were started in the crystal's antiferromagnetic order, but without its U. The reference, magnesium, is calculated with no moments allowed, so any shift includes what the moments themselves do.", "The remaining notes are on the crystal's structure and ground state.", "The crystal's relaxation began in space group Fd-3m with 14 atoms in the primitive cell, and didn't keep that symmetry."]}, "run_times": {"this_property": ["Our DFT code, PBEsol+U DFPT permittivity and Born charges with their ground state (28 atoms, 108 k-points, 144-point k-mesh for the field's response in a reduced basis, spin-polarised): 6.4 min on 32 vCPUs (AMD EPYC).", "pydefect, image-charge correction: 2 s on 4 vCPUs (AMD EPYC).", "Its runs, timed or not, include those on its reference."]}}